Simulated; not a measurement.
{"formula": "SnGeTe2", "space_group": "R-3m", "property": "surface energy and band edges", "of": {"face": "(0 0 0 1)", "termination": "half a plane of Sn, with Te at 1.90 Å beneath it as cut"}, "method": {"name": "r²SCAN+rVV10 on a slab, with HSE06 for the band edges that are marked so", "program": "dft", "known_error": "In our tests on ten faces, ionisation energies were on average 0.4 eV off in HSE06 and 0.8 in r²SCAN, and up to 1.1 and 1.7 too low (MgO), and seven faces' affinities 0.3 and 0.4 eV off on average, and up to 0.9 and 1.2; the surface energy is untested."}, "notes": ["The cut leaves half of one plane on each side, and a face that ends in a whole plane can have very different values.", "The cut breaks 18.4 Sn–Te (3.14 Å) bonds per nm², for the two new faces together.", "The slab is bare and stoichiometric. A learned potential (PET-OMat) chose its cut and starting positions, from which r²SCAN+rVV10 relaxed it, with its middle held. A reconstruction may have been missed.", "The remaining notes are on the crystal's structure and ground state.", "With spin–orbit coupling a gap in r²SCAN+rVV10 is usually too narrow, so it needn't be nearer the real one than the gap without."], "caution": "Some of these results are doubtful; see the notes after them.", "structure": {"cell": {"a": 4.337, "c": 21.304}, "sites": [["Sn", "3a", 0, 0, 0], ["Ge", "3b", 0, 0, 0.5], ["Te", "6c", 0, 0, 0.2443]], "relaxed_in": "r²SCAN+rVV10", "starting_structure": "a calculated one from the Alexandria database", "slab": {"atoms": 24, "thickness_A": 21.3, "surface_cell": {"a": 4.34, "b": 7.51, "gamma": 90.0}}}, "values": {"surface_energy_J_per_m2": 0.41, "ionisation_energy_eV": 3.99, "electron_affinity_eV": 3.81, "ionisation_energy_hse06_eV": 4.04, "electron_affinity_hse06_eV": 3.61, "gap_at_face_eV": 0.18, "tensile_surface_stress_averaged_over_directions_N_per_m": 0.4, "outer_atoms_move_out_from_slab_middle_A": {"Sn": -0.3}}, "ground_state": {"method": "r²SCAN+rVV10", "program": "dft", "energy_above_hull_meV_per_atom": 36, "magnetic_order": "none"}, "notes_on_the_results": {"notes": ["The values leave out spin–orbit coupling, which takes the crystal's gap from 0.18 to 0.00 eV, and can move both band edges. If it inverts the bands, the real face may have states that cross the gap.", "Another cut of this face gives 0.42 J/m².", "The remaining notes are on the crystal's structure and ground state.", "In r²SCAN+rVV10, a gap as narrow as this crystal's is often half the real one, or less."]}, "run_times": {"this_property": ["The learned potential PET-OMat, first guess at the structure, which DFT may not use (4 atoms): 9 s on 4 vCPUs (Intel Xeon).", "The learned potential PET-OMat, screening and relaxations of candidate slabs, 3 runs (at most 128 atoms): from 21 s (1 face) to 1.9 min (13 faces) on 16 vCPUs, summing to 2.6 min.", "r²SCAN+rVV10 relaxation in a fixed cell, 10 runs (cell with vacuum): from 19 s (16 atoms, 18 k-points, 5 steps) to 70 s (48 atoms, 9 k-points, 7 steps) on 16 vCPUs (AMD EPYC), summing to 5.8 min.", "r²SCAN+rVV10 single point, 12 runs (cell with vacuum): from 11 s (16 atoms, 28 k-points) to 49 s (48 atoms, 16 k-points) on 16 vCPUs (AMD EPYC), summing to 4.7 min.", "r²SCAN+rVV10 single point, 6 runs: from 15 s (4 atoms, 308 k-points) to 29 s (20 atoms, 8 k-points, cell with vacuum) on 4 vCPUs (AMD EPYC), summing to 2.2 min.", "r²SCAN+rVV10 single point with band energies, 5 runs (cell with vacuum): from 36 s (28 atoms, 28 k-points, bands at 26 k-points) to 1.9 min (48 atoms, 16 k-points, bands at 20 k-points) on 16 vCPUs (AMD EPYC), summing to 5.3 min.", "r²SCAN+rVV10 single point with band energies, 2 runs (4 atoms, bands at 1 k-point): 7 s (108 k-points) and 9 s (196 k-points) on 4 vCPUs (AMD EPYC).", "HSE06 single point with band energies, 4 runs (4 atoms, 108 k-points): from 9 s to 16 s (both of those: bands at 3 k-points) on 16 vCPUs (AMD EPYC), summing to 48 s.", "HSE06 single point, 5 runs (cell with vacuum): from 4.3 min (16 atoms, 12 k-points) to 78 min (32 atoms, 6 k-points) on 16 vCPUs (AMD EPYC), summing to 2.8 h.", "Together these used 51 vCPU-hours.", "These runs were for 5 cuts of its faces together."]}}